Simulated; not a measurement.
{"formula": "Sr3Fe2WO9", "space_group": "C2/m", "property": "altermagnetism and spin splitting", "method": {"name": "r²SCAN+U (U = 2.5 eV on Fe and 3 eV on W)", "program": "dft", "known_error": "Its classing of a given order agreed with a second analysis for all 137 antiferromagnets in our tests, so it is as sure as the calculated order and structure."}, "notes": ["The values leave out spin–orbit coupling.", "The remaining notes are on the crystal's structure and ground state.", "In our tests on oxides, the gap in r²SCAN with a U missed measured ones by 0.5 eV on average, and was about as often too wide as too narrow.", "r²SCAN+U can choose the wrong magnetic order, or give one to a crystal that really has none."], "structure": {"cell": {"a": 17.591, "b": 7.945, "c": 5.555, "beta": 108.25}, "sites": [["Sr", "4g", 0, 0.233, 0], ["Sr", "8j", 0.159, 0.2408, 0.657], ["Fe", "2c", 0, 0, 0.5], ["Fe", "2d", 0, 0.5, 0.5], ["Fe", "4i", 0.1641, 0, 0.164], ["W", "4i", 0.3326, 0, 0.8348], ["O", "4h", 0, 0.2555, 0.5], ["O", "4i", 0.0778, 0, 0.3056], ["O", "4i", 0.0936, 0, 0.8237], ["O", "4i", 0.2419, 0, 0.5362], ["O", "4i", 0.2661, 0, 0.0486], ["O", "4i", 0.4014, 0, 0.6253], ["O", "4i", 0.4257, 0, 0.1282], ["O", "8j", 0.1694, 0.2585, 0.169]], "relaxed_in": "r²SCAN+U (U = 2.5 eV on Fe and 3 eV on W)", "starting_structure": "a guess, made by putting other elements into another crystal's structure, and relaxing or resizing it with learned potentials"}, "values": {"is_altermagnet": false, "largest_spin_moment_within_a_sphere_μB": 3.92}, "ground_state": {"method": "r²SCAN+U", "program": "dft", "energy_above_hull_meV_per_atom": 0, "magnetic_order": "antiferromagnetic"}, "notes_on_the_results": {"notes": ["In the calculated order, spins are opposed in all of the Fe1–Fe3 pairs at 3.90 Å and in all of the Fe1–Fe2 pairs at 3.97 Å. An element's sites are numbered as they come in the structure. The real crystal's pattern can be another.", "It isn't an altermagnet, since a translation takes one spin's atoms to the other's, which makes the two spins' bands the same at every k-point. None of the orders that were searched is one."]}}